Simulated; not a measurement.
{"formula": "Ba2Ag2Au4Al", "space_group": "I4/mmm", "property": "orbital make-up of the electronic states", "method": {"name": "r²SCAN, with Löwdin's projections of the states", "program": "our DFT code", "known_error": "In our tests on 61 crystals, our DFT code and VASP agreed within 0.05 eV on a centre and 1 point on a share nine times in ten, but another choice of orbitals often changes a share by 10 to 60% of itself, and typically moves a centre by 0.1 eV, or by 0.3 for an early metal's d and 0.7 for a metal's p."}, "notes": ["Our DFT code projects the states on free atoms' orbitals, made orthogonal by Löwdin's method, and our own script averages over energy, so counts and shares are approximate.", "A shell's centre is the mean energy of the middle 80% of its filled states, over all its element's atoms, and its marks are the means around their 10% and 90% points. Its count includes its share of the bonds, so a formally empty shell has one too.", "Energies are from the Fermi level, and states are counted down to −12 eV, or −17 for Ba 5p and Al 3p. A shell may have gaps between its marks, so its centre is a mean and needn't be a level. Weight in a distant band can pull a mark far out, and the centre too.", "Densities of states are of both spins, and are converged to about 5%, except beside narrow peaks and in dips. Those at the Fermi level are averaged over about 0.1 eV, so beside a steep edge they take in its tail.", "The empty d shell of Ba is projected on for the shares, and not for the counts.", "The d shell of Ba is wide enough to take in part of the neighbours' states, so its weight at the Fermi level can be too high.", "These states are calculated without spin–orbit coupling, which would split Au 5d and Ba 5p."], "caution": "Some of these results are doubtful; see the notes after them.", "structure": {"cell": {"a": 7.02, "c": 8.886}, "sites": [["Ba", "4d", 0, 0.5, 0.25], ["Ag", "4e", 0, 0, 0.3134], ["Au", "8h", 0.262, 0.262, 0], ["Al", "2a", 0, 0, 0]], "relaxed_in": "r²SCAN", "starting_structure": "a calculated one from the Alexandria database"}, "values": {"filled_shells": {"Ba 5p": {"electrons_per_atom": 6.0, "centre_eV": -13.92, "lower_mark_eV": -14.1, "upper_mark_eV": -13.3}, "Ag 4d": {"electrons_per_atom": 9.9, "centre_eV": -4.86, "lower_mark_eV": -5.8, "upper_mark_eV": -3.8}, "Au 5d": {"electrons_per_atom": 9.8, "centre_eV": -4.64, "lower_mark_eV": -5.6, "upper_mark_eV": -3.8}, "Al 3p": {"electrons_per_atom": 2.7, "centre_eV": -3.01, "lower_mark_eV": -6.0, "upper_mark_eV": -0.6}}, "states_at_the_fermi_level_per_eV_per_atom": 0.33, "mean_states_per_eV_per_atom_in_ranges_from_the_fermi_level": {"−1.5 to 0 eV": 0.26, "−0.3 to 0 eV": 0.26, "0 to 0.3 eV": 0.43, "0 to 1.5 eV": 0.48}, "shares_at_the_fermi_level_percent": {"Ba 5d": 30, "Al 3p": 15, "Au 5d": 6, "Ag 4d": 2, "the rest": 47}, "states_at_the_fermi_level_per_eV_per_atom_of_its_element": {"Ba 5d": 0.45, "Ag 4d": 0.035, "Au 5d": 0.045, "Al 3p": 0.44}}, "ground_state": {"method": "r²SCAN", "program": "our DFT code", "energy_above_hull_meV_per_atom": 112, "magnetic_order": "none"}, "notes_on_the_results": {"notes": ["Within 1.5 eV of the Fermi level the density of states, per eV and atom and averaged over about 0.1 eV, is highest (0.65) at the upper end of that range. Within 1.5 eV of the Fermi level it is lowest (0.23) at −0.30 eV.", "The rest of the states lies in shells that aren't named, such as most elements' outer s, or in no orbital, as between the atoms. At the Fermi level it is so large that the named shells are a poor description. Most metals' empty p shells aren't projected on, so their neighbours' counts and shares take in part of that weight."]}, "run_times": {"this_property": ["Our DFT code, r²SCAN single point with density of states, 2 runs (9 atoms, 7×7×7 k-mesh, 13×13×13 k-mesh for the density of states): 18 to 42 s each on 16 vCPUs.", "Of these, the runs added for the analysis of the shells (methods run: r²SCAN) used 4.8 vCPU-minutes.", "Of these, the runs added for the analysis of the Fermi level (methods run: r²SCAN) used 11 vCPU-minutes.", "A calculation may also rest on runs that weren't added for it."]}}